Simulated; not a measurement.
{"formula": "BaSrRh4Sn2", "space_group": "P-6m2", "property": "Mössbauer parameters", "of": {"nucleus": "119Sn"}, "method": {"name": "r²SCAN", "program": "dft", "known_error": "In our tests its isomer shifts missed 27 measured ones by 0.12 mm/s on average, and its splittings were typically a quarter off, and too large for tin(II)."}, "notes": ["The parameters are for atoms at rest. Velocities are for the γ ray of 23.87 keV. The splitting has the sign of eQVzz, for the excited level's tabulated quadrupole moment Q of −132 mb (Stone, IAEA, INDC(NDS)-0833, 2021).", "The isomer shift is against CaSnO₃ or SnO₂, from the density at the nucleus by a straight line that is fitted to the measured shifts of 27 sites. How well it ranks similar crystals hasn't been tested.", "Spin–orbit coupling is left out, which can move the gradients at and beside Sn. In our tests it moved some heavy elements' by next to nothing, and Bi's in Bi₂Se₃ by over half."], "structure": {"cell": {"a": 4.551, "c": 10.875}, "sites": [["Ba", "1a", 0, 0, 0], ["Sr", "1d", "1/3", "2/3", 0.5], ["Rh", "2g", 0, 0, 0.2938], ["Rh", "2h", "1/3", "2/3", 0.2212], ["Sn", "2i", "2/3", "1/3", 0.2587]], "relaxed_in": "r²SCAN", "starting_structure": "a calculated one from the Open Quantum Materials Database"}, "values": {"sites": {"Sn": {"isomer_shift_mm_per_s": 1.64, "quadrupole_splitting_mm_per_s": -1.64, "Vzz_1e21_V_per_m2": 19.7, "asymmetry": 0, "Vzz_axis": "along c"}}}, "ground_state": {"method": "r²SCAN", "program": "dft", "energy_above_hull_meV_per_atom": 53, "magnetic_order": "none"}, "notes_on_the_results": {"notes": ["By Löwdin's projections, Sn's valence shell holds 1.31 s and 2.76 p electrons, of which the p orbital along the axis of Vzz holds 0.89 electrons, and the two across it 0.93 each on average. These counts move charge from anions to cations, so they compare only between sites with like neighbours, and to about 0.03 electron. In our tests an imbalance of under 0.2 electron followed the gradient poorly. In a few test crystals an s electron was worth about +3.6 mm/s of shift, and a p electron −0.4."]}, "run_times": {"this_property": ["r²SCAN single point with electric field gradients (8 atoms, 2,592 k-points): 25 s on 16 vCPUs (AMD EPYC).", "r²SCAN single point with electric field gradients (8 atoms, 1,176 k-points): 38 s on 4 vCPUs (AMD EPYC).", "r²SCAN single point (8 atoms, 605 k-points): 30 s on 4 vCPUs (AMD EPYC).", "Together these used 11 vCPU-minutes."]}}